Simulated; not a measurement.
{"formula": "Ga5As3Se3", "space_group": "Pmm2", "property": "point defect", "of": {"defect": "Se on Ga's site", "site": ["Ga", "2h", 0.5, 0.1695, 0.5033]}, "method": {"name": "DD-RSH-CAM supercell at one k-point, with the atoms held where r²SCAN+rVV10 left them after a search in PBEsol, and corrected for its size", "program": "VASP 6.6.1, with our DFT code for the band gap and the permittivities, and pydefect 0.10.1 for the correction"}, "notes": ["Charges from +3 to −3 were calculated, in a supercell of 55 atoms whose images lie 9.7 Å apart. There, at one mean-value k-point, away from Γ, VASP relaxed 31 defect structures with PBEsol, and then, with r²SCAN+rVV10, the best at each charge that the defect held. A relaxation stops, often at its first step in the second functional, once it is predicted to gain under 4 meV more in the first or 8 meV in the second, and that gain is counted. One that runs out of steps may have up to 50 meV left. The size correction (after Kumagai and Oba) uses a static permittivity of 11.1 to 12.8 by axis. Of three sites it is on the one that is lowest at a charge of +3, by 0.48 and 0.52 eV in PBEsol. Its other charges were started only there, and on another site its levels may differ.", "Only the nearest neighbours are listed, so longer bonds may be left out."], "caution": "Some of these results are doubtful; see the notes after them.", "structure": {"cell": {"a": 3.932, "b": 11.768, "c": 5.62}, "sites": [["Ga", "1a", 0, 0, 0], ["Ga", "2g", 0, 0.3419, 0.0079], ["Ga", "2h", 0.5, 0.1695, 0.5033], ["As", "1c", 0.5, 0, 0.2541], ["As", "2g", 0, 0.1718, 0.7573], ["Se", "1b", 0, 0.5, 0.7553], ["Se", "2h", 0.5, 0.3454, 0.2768]], "relaxed_in": "r²SCAN+rVV10", "starting_structure": "a calculated one, made by putting other elements into a structure from the Materials Project or the Crystallography Open Database and relaxing it with the learned potential PET-OMat"}, "values": {"host_band_gap_eV": 1.69, "stable_charges": [3, 1, 0, -1], "further_charges_may_be_stable": true, "transition_levels": [{"charges": "+3/+1", "above_valence_band_eV": 0.2, "below_conduction_band_eV": 1.49}, {"charges": "+1/0", "above_valence_band_eV": 0.61, "below_conduction_band_eV": 1.08}, {"charges": "0/-1", "above_valence_band_eV": 0.74, "below_conduction_band_eV": 0.96}]}, "ground_state": {"method": "r²SCAN+rVV10", "program": "our DFT code", "energy_above_hull_meV_per_atom": 7, "magnetic_order": "none"}, "notes_on_the_results": {"notes": ["VASP then ran DD-RSH-CAM on seven of the defect's structures and on the perfect cell, with the atoms held. Those are the states that were stable in r²SCAN or might become so, and the hybrid hasn't tested any other charge. The valence-band top is the perfect cell's highest level, moved by r²SCAN's step from its k-point to the true top, and the gap of 1.7 eV is DD-RSH-CAM's by our DFT code. DD-RSH-CAM's share of exact exchange falls from 100% at short range to 11% at long range, which is the inverse of the crystal's electronic permittivity, and is half way between at 0.4 Å.", "As the Fermi level rises through the gap, the defect's charge goes from +3 to +1, then 0, then −1. (+3/+1) lies 0.20 eV above the valence-band top and 1.49 eV below the conduction-band bottom. It takes more than one electron at once, and there the charge +2 lies at most 0.20 eV higher (which is what a free hole adds to the charge of +1), so the size of any negative U isn't known. (+1/0) lies 0.61 eV above the valence-band top and 1.08 eV below the conduction-band bottom. (0/−1) lies 0.74 eV above the valence-band top and 0.96 eV below the conduction-band bottom.", "Counting from the valence-band top, the study from r²SCAN+rVV10's energies, in HSE06's gap of 1.5 eV, has (+1/0) at 0.46 eV; (0/−1) at 0.57 eV. That puts (+1/0) 1.01 eV and (0/−1) 0.90 eV below HSE06's conduction-band bottom.", "At a charge of +3, it has 3 As at 2.50 to 2.54 Å and 1 Se at 3.01 Å, where Ga had 3 As at 2.43 Å and 1 Se at 2.43 Å, and one Se atom has moved 0.9 Å off its site, and two Se have formed a bond of 2.50 Å. At a charge of +1, it has 3 As at 2.52 to 2.59 Å and 1 Se at 2.86 Å, where Ga had 3 As at 2.43 Å and 1 Se at 2.43 Å. At a charge of 0, with one unpaired electron and 78% of the atoms' spin on one As and one Se, it has 3 As at 2.48 to 2.95 Å and 1 Se at 2.79 Å, where Ga had 3 As at 2.43 Å and 1 Se at 2.43 Å, and lies 0.5 Å off the site. At a charge of −1, it has 2 As at 2.44 Å and 1 Se at 2.83 Å, where Ga had 3 As at 2.43 Å and 1 Se at 2.43 Å (of which 1 As is now 3.24 Å away), and lies 1.0 Å off the site.", "That near the valence-band top, and at so high a charge, (+3/+1) may not lie in the gap at all, given the error of the correction for the cell's size.", "The charge 0 is stable by only 0.07 eV, which is within this method's error, so it may not be stable at all.", "The remaining notes are on the crystal's structure and ground state.", "At its size, the gap in r²SCAN+rVV10 is typically 20 to 40% too narrow, by our tests, and can be under half the real one."], "on_the_method": {"known_error": "This sort of defect wasn't checked systematically, but donors' levels deeper than 0.1 eV were 0.4 eV from measured ones on average, and anion vacancies' 0.2 eV."}}, "run_times": {"this_property": ["Our DFT code, r²SCAN DFPT permittivity and Born charges with their ground state (11 atoms, 100 k-points, further k-points of its own for the field's response): 2.4 min on 4 vCPUs (AMD EPYC 9R45).", "Our DFT code, RPA@r²SCAN dielectric matrix at one q-point with its ground state (11 atoms, 4 k-points, 1,085 empty bands, 150 eV screening cutoff): 90 s on 16 vCPUs (Intel Xeon).", "Our DFT code, DD-RSH-CAM single point (11 atoms, 64 k-points): 1.7 min on 16 vCPUs (Intel Xeon).", "Our DFT code, DD-RSH-CAM's screened stand-in single point with band energies (11 atoms, 64 k-points, bands at 1 k-point): 4.1 min on 16 vCPUs (Intel Xeon).", "Our DFT code, r²SCAN single point, 2 runs (11 atoms): 19 s (32 k-points) and 36 s (140 k-points) on 4 vCPUs (AMD EPYC).", "Our DFT code, r²SCAN single point with band energies (11 atoms, 100 k-points, bands at 118 k-points): 21 s on 16 vCPUs (AMD EPYC).", "Our DFT code, r²SCAN single point with band energies (11 atoms, 100 k-points, bands at 26 k-points): 25 s on 4 vCPUs (AMD EPYC).", "Our DFT code, HSE06 single point with band energies (11 atoms, 64 k-points, bands at 1 k-point): 3.2 min on 16 vCPUs (Intel Xeon).", "Our DFT code, r²SCAN single point with band energies (11 atoms, 72 k-points, bands at 4 k-points): 24 s on 4 vCPUs (Intel Xeon).", "Our DFT code, r²SCAN DFPT Γ-point phonons, permittivity and Born charges with their ground state (11 atoms, 100 k-points, further k-points of its own for the field's response): 3.0 min on 16 vCPUs (Intel Xeon).", "pydefect, finite-size charge corrections, 43 runs: 1 to 3 s each on 4 vCPUs, summing to 78 s.", "Its runs, timed or not, include those on the perfect crystal, and the semilocal search for the defect's structures."]}}